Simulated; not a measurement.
{"formula": "CsGdMnSe3", "space_group": "Cmcm", "property": "relaxed structure and formation energy", "method": {"name": "r²SCAN+rVV10", "program": "dft", "known_error": "On compounds with a large volume per atom in our tests, it missed measured formation enthalpies by 0.06 eV per atom and volumes by 1.7% on average. Its competing phases and elements may have used any of our builds. Put on one zero, their energies agreed within 0.13 meV per atom in nine of ten, but about one magnetic run in fifty ended in another state."}, "notes": ["A learned potential took the relaxation's first steps, and DFT finished it. No distortion of lower symmetry was looked for, except any that an order of spins or orbitals brings, so the crystal may be unstable against one.", "The hull is built from a list of measured and predicted phases of these elements, in the same method. Most of those were relaxed by a learned potential and then loosely by DFT, which in a few left the potential's cell as it was.", "In our tests the cohesive energies of 22 transition metals missed by 0.4 eV per atom on average, and a compound carries its elements' errors in proportion.", "A label such as Se1 counts that element's sites, in the structure's order.", "Our list of phases has no other structure of this formula, so none was compared.", "Its gap is called direct or indirect in the zone of the magnetic cell, which is twice as large as the crystal's primitive cell and folds its bands.", "Without a U, the gap in r²SCAN+rVV10 of a compound with moments on an open d shell can be several times too narrow.", "r²SCAN+rVV10 can choose the wrong magnetic order, or give one to a crystal that really has none."], "caution": "Some of these results are doubtful; see the notes after them.", "structure": {"cell": {"a": 4.205, "b": 15.741, "c": 11.109}, "sites": [["Cs", "4c", 0, 0.2605, 0.25], ["Gd", "4a", 0, 0, 0], ["Mn", "4c", 0, 0.5404, 0.25], ["Se", "4c", 0, 0.9473, 0.25], ["Se", "8f", 0, 0.3797, 0.5571]], "relaxed_in": "r²SCAN+rVV10", "before_relaxation": {"source": "a measured one from the Crystallography Open Database", "space_group": "Cmcm", "cell": {"a": 4.236, "b": 15.761, "c": 11.138}, "sites": [["Cs", "4c", 0, 0.2601, 0.25], ["Gd", "4a", 0, 0, 0], ["Mn", "4c", 0, 0.5401, 0.25], ["Se", "4c", 0, 0.9459, 0.25], ["Se", "8f", 0, 0.38, 0.5556]]}}, "values": {"formation_energy_eV_per_atom": -1.677, "energy_above_hull_meV_per_atom": 0, "cohesive_energy_eV_per_atom": 4.45, "band_gap_eV": 2.04, "gap_is_direct": false, "least_direct_gap_eV": 2.07, "density_g_per_cm3": 5.26, "volume_Å3_per_atom": 30.64, "magnetic_order": "antiferromagnetic", "kind_of_order_is_decided_in_this_method": true, "net_moment_μB_per_formula_unit": 0.0, "dimensions_of_bonding": 3, "is_polar": false, "nearest_neighbours_Å": {"Mn–Se": 2.48, "Gd–Se": 2.9, "Cs–Se": 3.61}, "neighbours": {"Cs": "8 Se (2 at 3.61, 4 at 3.73 and 2 at 3.89 Å)", "Gd": "6 Se at 2.90 Å [GdSe₆ octahedron]", "Mn": "4 Se (2 at 2.48 and 2 at 2.56 Å) [MnSe₄ tetrahedron, angles 107 to 119°]", "Se1": "2 Mn at 2.56 Å (110° apart), 2 Gd at 2.90 Å and 2 Cs at 3.61 Å", "Se2": "1 Mn at 2.48 Å, 2 Gd at 2.90 Å and 3 Cs (2 at 3.73 and 1 at 3.89 Å)"}, "shortest_distances_of_other_pairs_Å": {"Gd–Mn": 3.54}, "lowest_mixture_of_other_formulas": [{"formula": "CsGd3Se5", "space_group": "Pnma", "share_of_atoms": 0.5, "formation_energy_eV_per_atom": -2.101, "structure_is_by_analogy": true}, {"formula": "Cs2Mn3Se4", "space_group": "Ibam", "share_of_atoms": 0.5, "formation_energy_eV_per_atom": -1.233, "structure_is_from": "the Materials Project"}], "energy_above_that_mixture_meV_per_atom": -10}, "measured": ["Measured at 153 K: a = 4.236 Å, b = 15.761 Å and c = 11.138 Å (Mitchell et al., Inorganic Chemistry, 2004; COD 4327364). The relaxed volume is 1.1% smaller. In the measured cell, the relaxed fractional coordinates put every atom within 0.03 Å of its measured place.", "Measured: volume 30.98 Å³/atom (153 K, diffraction)."], "notes_on_the_results": {"notes": ["Through its 6 Se, Gd shares edges with 2 Gd and 4 Mn, and corners with 2 Gd (Gd–Se–Gd 147°). Through its 4 Se, Mn shares edges with 4 Gd, and corners with 2 Mn (Mn–Se–Mn 110°). That count leaves out Cs.", "The formation energy is relative to bcc Cs, ferromagnetic hcp Gd, antiferromagnetic δ-Mn (lower in r²SCAN+rVV10 than its usual form) and trigonal Se.", "The relaxed crystal is itself among the listed phases, and the Materials Project or the COD lists a sample in its space group.", "In its magnetic order, a distortion shifts atoms by up to 0.01 Å, which is averaged out in the structure that is given."]}, "run_times": {"relaxation_and_ground_state": ["r²SCAN+rVV10 single point, 8 runs (spin-polarised): from 15 s (12 atoms, 24 k-points, light settings) to 26 s (24 atoms, 12 k-points, light settings) on 4 vCPUs (AMD EPYC), summing to 2.7 min.", "r²SCAN+rVV10 single point, 5 runs (spin-polarised): from 11 s (24 atoms, 12 k-points, light settings) to 60 s (24 atoms, 60 k-points) on 16 vCPUs (AMD EPYC), summing to 2.0 min.", "r²SCAN+rVV10 relaxation, 2 runs (spin-polarised): 22 s (12 atoms, 24 k-points, 6 steps) and 35 s (24 atoms, 12 k-points, 4 steps) on 16 vCPUs (AMD EPYC).", "r²SCAN+rVV10 single point with band energies, 2 runs (24 atoms, 60 k-points, spin-polarised): 97 s (bands at 21 k-points) and 2.4 min (bands at 51 k-points) on 16 vCPUs (AMD EPYC).", "Together these used 2.0 vCPU-hours."]}}